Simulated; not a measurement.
{"formula": "Sr3Sn2O7", "space_group": "I4/mmm", "property": "Seebeck coefficient against doping and temperature", "of": {"carriers": "electrons"}, "method": {"name": "Boltzmann equation at a constant relaxation time, on HSE06's bands with spin–orbit coupling, as our own script fitted them to its levels and r²SCAN's", "program": "The DFT code and BoltzTraP2 26.3.1", "known_error": "In our only tests with gaps over 1 eV in r²SCAN, on three oxides and TiCoSb, whose gaps reach 2.2 eV, it fell short of all 14 measured coefficients, typically by a third. Our checks add no k-points between the lines that a note describes, so a value can occasionally be off by several times what they show, above all where many bands cross near an edge, as in a supercell."}, "notes": ["Each mass is that of one parabolic band with as many electrons and the same conductivity or Seebeck coefficient.", "The values without an axis are for grains of all orientations side by side.", "While one sign of carrier conducts, the coefficient depends on how the relaxation time changes with energy, and not on its length. The second set of values has scattering in proportion to the density of states, which in doped crystals missed measurements by more, nearly always falling short, and sometimes had the wrong sign.", "The highest power factor is sought among the dopings of 10¹⁷ to 10²¹ per cm³ that give the coefficient the carriers' own sign, and leave the Fermi level within 0.5 eV of the gap.", "Doping only moves the Fermi level in the static crystal's bands, which is crude at 10²¹ per cm³. Phonon drag and polarons are left out, and whether the crystal can be so doped or so heated isn't calculated.", "The remaining notes are on the crystal's structure and ground state.", "The gap in r²SCAN is typically 20 to 30% too narrow, by our tests."], "caution": "Some of these results are doubtful; see the notes after them.", "values": {"net_doping_per_cm3": [1e+18, 1e+19, 1e+20, 1e+21], "seebeck_coefficient_microvolt_per_K": {"300 K": [-356, -171, -49, null], "600 K": [-447, -254, -94, null], "900 K": [-501, -306, -131, null]}, "seebeck_coefficient_with_scattering_by_density_of_states_microvolt_per_K": {"300 K": [-311, -131, -26, null], "600 K": [-397, -206, -55, null], "900 K": [-447, -253, -84, null]}, "seebeck_coefficient_by_axis_microvolt_per_K": {"a": {"300 K": [-357, -172, -51, null], "600 K": [-450, -257, -99, null], "900 K": [-507, -311, -139, null]}, "c": {"300 K": [-352, -167, -42, null], "600 K": [-437, -243, -76, null], "900 K": [-481, -285, -100, null]}}, "conductivity_over_relaxation_time_1e18_per_ohm_m_s": {"300 K": [0.082, 0.81, 7.4, null], "600 K": [0.079, 0.78, 7.2, null], "900 K": [0.075, 0.75, 7.0, null]}, "conductivity_over_relaxation_time_by_axis_1e18_per_ohm_m_s": {"a": {"300 K": [0.092, 0.91, 8.7, null], "600 K": [0.09, 0.89, 8.6, null], "900 K": [0.088, 0.87, 8.4, null]}, "c": {"300 K": [0.061, 0.6, 5.0, null], "600 K": [0.056, 0.55, 4.6, null], "900 K": [0.051, 0.5, 4.1, null]}}, "fermi_level_above_the_conduction_band_bottom_eV": {"300 K": [-0.04, 0.04, 0.21, null], "600 K": [-0.14, -0.01, 0.2, null], "900 K": [-0.26, -0.07, 0.18, null]}, "conductivity_mass_in_electron_masses": {"300 K": [0.34, 0.35, 0.38, null], "600 K": [0.36, 0.36, 0.39, null], "900 K": [0.37, 0.38, 0.4, null]}, "seebeck_mass_in_electron_masses": {"300 K": [0.34, 0.34, 0.36, null], "600 K": [0.35, 0.35, 0.36, null], "900 K": [0.35, 0.35, 0.36, null]}, "highest_power_factor_over_relaxation_time_1e10_W_per_m_K2_s": {"300 K": 2.5, "600 K": 6.8, "900 K": 12}, "doping_at_that_power_factor_per_cm3": {"300 K": 2e+19, "600 K": 5e+19, "900 K": 9e+19}, "seebeck_coefficient_at_that_power_factor_microvolt_per_K": {"300 K": -134, "600 K": -134, "900 K": -141}, "gap_of_these_bands_eV": 3.91}, "structure": {"cell": {"a": 4.063, "c": 20.671}, "sites": [["Sr", "2a", 0, 0, 0], ["Sr", "4e", 0, 0, 0.1857], ["Sn", "4e", 0, 0, 0.4011], ["O", "2b", 0, 0, 0.5], ["O", "4e", 0, 0, 0.3021], ["O", "8g", 0, 0.5, 0.097]], "relaxed_in": "r²SCAN", "starting_structure": "a calculated one from the Alexandria database"}, "ground_state": {"method": "r²SCAN", "program": "dft", "energy_above_hull_meV_per_atom": 14, "magnetic_order": "none"}, "notes_on_the_results": {"notes": ["The bands are r²SCAN's, corrected by a fit to HSE06's own levels at 40 k-points. Near the edges the fit misses a point that is left out of it by about 6 meV, on average.", "The bands have a gap of 3.91 eV, against a gap of 2.97 eV in r²SCAN with spin–orbit coupling.", "Within 0.3 eV of their bottom, the conduction bands have minima at Γ (one valley).", "The sums count the calculated bands' states within 1.2 eV of the band edges, with BoltzTraP2's limit on the Fermi function's argument (fd._FD_XMAX) set to 60. For the second set, our script finds the mean squared velocity at each energy in bins of 0.005 meV, on up to eight randomly shifted k-meshes.", "BoltzTraP2 interpolated the bands from 280 k-points that symmetry leaves distinct, and misses further points near the edges by about 2 meV. The crystal's lattice planes lie up to 10.3 Å apart, so each k-point near a band edge was put on a line of 12 across the zone, at right angles to those planes. As a check, the sums were repeated with lines of half as many, and with a Fourier series that is smoother from one line to the next, each time with other random shifts. That changes the given tables of Seebeck coefficients and conductivities by 1% or less, with a coefficient's size taken as at least 86 μV/K and at most 500.", "A null Seebeck coefficient at one doping is where the Fermi level would lie over 0.5 eV beyond the gap, which wasn't calculated.", "The remaining notes are on the crystal's structure and ground state.", "Another structure of this formula, one from the Materials Project in space group Cmcm, lies 13 meV per atom below the crystal."]}, "run_times": {"this_property": ["r²SCAN+SOC single point with band energies, 3 runs (12 atoms, 64 k-points): from 10 s (bands at 26 k-points) to 17 s (bands at 89 k-points) on 16 vCPUs (AMD EPYC), summing to 38 s.", "r²SCAN+SOC single point with band energies (12 atoms, 64 k-points, bands at 6 k-points): 14 s on 4 vCPUs (AMD EPYC).", "Gaussian-process model of a hybrid's correction to the bands, 3 runs: 1 to 2 s each on 4 vCPUs (AMD EPYC), summing to 4 s.", "HSE06+SOC single point with band energies, 2 runs (12 atoms, 25 k-points, light settings): 40 s (bands at 15 k-points) and 48 s (bands at 19 k-points) on 16 vCPUs (AMD EPYC).", "r²SCAN+SOC single point with band energies, 2 runs (12 atoms, 64 k-points): 16 s (bands at 91 k-points) and 16 s (bands at 90 k-points) on 16 vCPUs (Intel Xeon).", "BoltzTraP2, band interpolation and Boltzmann transport, 3 runs (12 atoms, 11 bands): from 19 s (280 irreducible k-points) to 35 s (183 irreducible k-points) on 4 vCPUs, summing to 82 s.", "BoltzTraP2, band interpolation and search for valleys (12 atoms, 11 bands, 105 irreducible k-points): 4 s on 4 vCPUs (AMD EPYC).", "Together these used 49 vCPU-minutes."]}}